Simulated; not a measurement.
{"formula": "Mg4In5Al", "space_group": "P4/mmm", "property": "plasma frequency and Fermi velocity", "method": {"name": "r²SCAN", "program": "The DFT code and BoltzTraP2 26.3.1", "known_error": "In our tests on 28 metals, its plasma frequencies missed the measured ones by 13% in the median and were mostly too high, most of all in the magnets Fe and FeSn, at 1.7 and 2.6 times the measured."}, "notes": ["BoltzTraP2 interpolated the bands from 4185 irreducible k-points. The sums over the Fermi surface are at 300 K, without spin–orbit coupling. The plasma frequency is Drude's, unscreened. All electrons are taken to have one mean free path λ, which isn't calculated. Correlations that make electrons heavier are left out."], "structure": {"cell": {"a": 3.215, "c": 21.661}, "sites": [["Mg", "2g", 0, 0, 0.101], ["Mg", "2g", 0, 0, 0.3022], ["In", "1c", 0.5, 0.5, 0], ["In", "2h", 0.5, 0.5, 0.2016], ["In", "2h", 0.5, 0.5, 0.4045], ["Al", "1b", 0, 0, 0.5]], "relaxed_in": "r²SCAN", "starting_structure": "a calculated one from the Alexandria database"}, "values": {"plasma_frequency_eV": 8.46, "rms_fermi_velocity_1e5_m_per_s": 12.9, "resistivity_times_mean_free_path_1e-16_ohm_m2": 9.37, "lowest_plasma_frequency_eV": 7.37, "highest_plasma_frequency_eV": 8.95, "resistivity_times_mean_free_path_along_best_axis_1e-16_ohm_m2": 8.57, "resistivity_times_mean_free_path_along_worst_axis_1e-16_ohm_m2": 11.5}, "ground_state": {"method": "r²SCAN", "program": "dft", "energy_above_hull_meV_per_atom": 45, "magnetic_order": "none"}, "notes_on_the_results": {"notes": ["The plasma frequency is 8.95 eV in the ab plane and 7.37 along c, with a root mean square of 8.46. On their own k-mesh, these sums have 0.37 states per eV and atom at the Fermi level.", "The resistivity times λ is 8.57 × 10⁻¹⁶ Ω m² in the ab plane and 11.5 along c, with a harmonic mean of 9.37."]}, "run_times": {"this_property": ["r²SCAN single point with band energies (10 atoms, 196 k-points, bands at 56 k-points): 22 s on 4 vCPUs (Intel Xeon).", "r²SCAN single point with band energies, 11 runs (10 atoms, 196 k-points): from 6 s (bands at 108 k-points) to 39 s (bands at 2,092 k-points) on 16 vCPUs, summing to 4.0 min.", "BoltzTraP2, band interpolation and Boltzmann transport, 5 runs (10 atoms, 9 bands): from 13 s (56 irreducible k-points) to 25 s (1,530 irreducible k-points) on 4 vCPUs (AMD EPYC), summing to 90 s.", "BoltzTraP2, band interpolation and Boltzmann transport (10 atoms, 9 bands, 4,185 irreducible k-points): 1.7 min on 32 vCPUs (AMD EPYC).", "Together these used 2.1 vCPU-hours."]}}